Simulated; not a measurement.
{"material": "Pd(111) on Ti₂N(111) (anti-rutile structure)", "family": "metal films on ceramics with which they would react", "design": {"metal": "Pd(111)", "substrate": "Ti2N(111)"}, "interface": "Pd(111) on Ti₂N(111) (anti-rutile structure)", "metal_structure": "fcc", "model": "A clean film on a clean face, at 0 K. It is strained to a common cell with at least six of its atoms to a layer, and never to a smaller one or a multiple of that, even where the two lattices match, so it usually meets the face at many different sites. The work of adhesion is the work to part them, or twice the metal's surface energy if that is less. The contact angle follows from it by the Young–Dupré equation.", "method": "r²SCAN+rVV10 with PAW at 450 eV, in the DFT code. The learned potential PET-MAD searched for the face's reconstruction and the film's placing, and DFT relaxed the lowest that it found, with the ceramic's lower half held and the film's outer layers rigid. There is no dipole correction. Each material's crystal and surface energy, and an insulator's band edges, were calculated once beforehand, and aren't among this design's timed runs.", "check_against_measurements": {"summary": "This method failed its check. On 45 pairs that would react, changes in the work of adhesion were 1.3 J/m² from those of liquid drops, mostly read at second hand, where 0.45 was allowed and predicting none gives 0.94. Under half of the large changes had the right sign. The drops' works were divided by 0.78, for temperature. A real drop lies on the products of its reaction, while this film lies on the unreacted crystal. The angle was not scored, and the height and any barrier are unchecked.", "properties": {}}, "work_of_adhesion_J_per_m2": 3.78, "work_to_part_J_per_m2": 3.97, "work_to_part_before_sides_relax_J_per_m2": 4.56, "work_to_part_by_PET_MAD_J_per_m2": 3.46, "given_back_as_sides_relax_J_per_m2": {"film": 0.12, "ceramic": 0.47}, "contact_angle_degrees": 0, "metal_surface_energy_J_per_m2": 1.89, "ceramic_surface_energy_mean_of_both_faces_J_per_m2": 2.54, "first_layer_above_highest_ceramic_atom_angstrom": 2.05, "first_layer_to_nearest_ceramic_atom": {"Pd–Ti": {"least_angstrom": 2.35, "mean_angstrom": 2.54, "film_atoms": 14, "film_atoms_near_the_least": 13, "near_means_within_angstrom": 0.35}, "Pd–N": {"least_angstrom": 2.29, "mean_angstrom": 2.97, "film_atoms": 14, "film_atoms_near_the_least": 3, "near_means_within_angstrom": 0.35}}, "in_the_top_angstrom_of_a_cell_of_the_bare_face": "2 N and 4 Ti", "area_angstrom2": 96.3, "film_principal_strains": [0.0523, -0.0033], "angle_as_laid_between_film_shortest_in_plane_bond_and_face_shortest_repeat_degrees": 0.0, "k_mesh": [5, 2, 1], "crystals": ["Ti₂N is indexed in P42/mnm, with a = 4.925 Å, c = 3.019 Å, as DFT relaxed it. It started from the Crystallography Open Database's entry 1100031, which PET-MAD relaxed first."], "structure_relaxed_by_PET_MAD": {"cell_angstrom": [[5.776, 0.0, 0.0], [-1.044, 16.671, 0.0], [0.0, 0.0, 27.036]], "elements": ["Ti", "Ti", "Ti", "Ti", "Ti", "Ti", "Ti", "Ti", "Ti", "N", "N", "N", "Ti", "Ti", "Ti", "N", "N", "N", "Ti", "Ti", "Ti", "N", "N", "N", "Ti", "Ti", "Ti", "Ti", "Ti", "Ti", "Ti", "Ti", "Ti", "N", "N", "N", "Ti", "Ti", "Ti", "Ti", "Ti", "Ti", "Ti", "Ti", "Ti", "N", "N", "N", "Ti", "Ti", "Ti", "N", "N", "N", "Ti", "Ti", "Ti", "Ti", "Ti", "Ti", "Ti", "Ti", "Ti", "N", "N", "N", "Ti", "Ti", "Ti", "N", "N", "N", "Pd", "Pd", "Pd", "Pd", "Pd", "Pd", "Pd", "Pd", "Pd", "Pd", "Pd", "Pd", "Pd", "Pd", "Pd", "Pd", "Pd", "Pd", "Pd", "Pd", "Pd", "Pd", "Pd", "Pd", "Pd", "Pd", "Pd", "Pd", "Pd", "Pd", "Pd", "Pd", "Pd", "Pd", "Pd", "Pd", "Pd", "Pd", "Pd", "Pd", "Pd", "Pd", "Pd", "Pd", "Pd", "Pd", "Pd", "Pd", "Pd", "Pd", "Pd", "Pd", "Pd", "Pd", "Pd", "Pd"], "positions_angstrom": [[2.951, 2.21, 5.558], [4.528, 7.767, 5.558], [0.329, 13.324, 5.558], [0.097, 2.614, 5.78], [1.674, 8.171, 5.78], [3.251, 13.728, 5.78], [4.093, 4.924, 5.756], [-0.106, 10.481, 5.756], [1.471, 16.038, 5.756], [1.325, 1.003, 5.5], [2.902, 6.56, 5.5], [4.48, 12.117, 5.5], [1.266, 5.348, 5.914], [2.843, 10.905, 5.914], [4.42, 16.462, 5.914], [4.2, 3.179, 6.795], [0.001, 8.736, 6.795], [1.578, 14.293, 6.795], [1.386, 1.049, 7.736], [2.963, 6.606, 7.736], [4.54, 12.163, 7.736], [1.295, 5.35, 7.95], [2.872, 10.907, 7.95], [4.45, 16.464, 7.95], [4.272, 1.461, 7.94], [0.072, 7.018, 7.94], [1.65, 12.575, 7.94], [2.548, 3.717, 7.915], [4.126, 9.274, 7.915], [-0.073, 14.831, 7.915], [5.421, 4.132, 8.15], [1.222, 9.689, 8.15], [2.799, 15.246, 8.15], [2.622, 1.981, 9.091], [4.199, 7.538, 9.091], [0.0, 13.095, 9.091], [1.454, 5.35, 10.025], [3.005, 10.905, 10.024], [4.61, 16.463, 10.03], [2.768, 0.346, 10.362], [4.341, 5.907, 10.361], [0.114, 11.452, 10.359], [0.926, 2.488, 10.18], [2.486, 8.055, 10.158], [4.04, 13.602, 10.159], [5.54, 4.188, 10.25], [1.317, 9.747, 10.266], [2.907, 15.306, 10.266], [3.806, 3.085, 10.372], [-0.408, 8.623, 10.377], [1.149, 14.214, 10.366], [0.915, 0.891, 11.414], [2.5, 6.451, 11.387], [3.996, 12.006, 11.409], [-0.11, 4.149, 12.349], [1.414, 9.671, 12.395], [2.98, 15.214, 12.406], [2.947, 4.835, 12.638], [4.466, 10.38, 12.626], [0.327, 15.978, 12.673], [4.976, 1.351, 12.582], [0.742, 6.872, 12.442], [2.215, 12.432, 12.462], [3.943, 3.074, 12.372], [-0.311, 8.628, 12.456], [1.205, 14.177, 12.363], [2.242, 2.011, 12.728], [3.776, 7.558, 12.65], [-0.529, 13.145, 12.714], [4.769, 5.849, 12.514], [0.482, 11.402, 12.448], [3.242, 0.318, 12.404], [1.579, 10.872, 14.782], [4.382, 10.849, 14.943], [3.112, 13.205, 14.705], [1.635, 15.503, 14.909], [5.968, 13.172, 15.022], [4.478, 15.502, 14.626], [3.029, 17.87, 14.962], [1.633, 20.218, 14.89], [5.88, 17.795, 14.813], [4.616, 20.164, 14.779], [3.2, 22.621, 14.815], [2.771, 8.464, 14.668], [6.144, 22.589, 14.687], [5.758, 8.423, 14.762], [1.412, 9.09, 17.04], [4.289, 9.077, 17.041], [2.925, 11.498, 17.106], [1.613, 13.877, 17.129], [5.849, 11.458, 17.122], [4.432, 13.88, 17.089], [3.076, 16.24, 17.107], [1.602, 18.615, 17.125], [5.909, 16.221, 17.079], [4.537, 18.63, 17.112], [3.158, 21.006, 17.064], [1.763, 23.4, 17.007], [6.014, 21.04, 17.078], [4.668, 23.405, 17.02], [1.366, 7.454, 19.289], [4.254, 7.454, 19.289], [2.868, 9.836, 19.289], [1.48, 12.217, 19.289], [5.756, 9.836, 19.289], [4.369, 12.217, 19.289], [2.982, 14.599, 19.289], [1.595, 16.98, 19.289], [5.87, 14.599, 19.289], [4.483, 16.98, 19.289], [3.096, 19.362, 19.289], [1.709, 21.743, 19.289], [5.984, 19.362, 19.289], [4.597, 21.743, 19.289], [1.442, 10.63, 21.536], [4.331, 10.63, 21.536], [2.944, 13.011, 21.536], [1.557, 15.392, 21.536], [5.832, 13.011, 21.536], [4.445, 15.392, 21.536], [3.058, 17.774, 21.536], [1.671, 20.156, 21.536], [5.946, 17.774, 21.536], [4.559, 20.156, 21.536], [3.172, 22.537, 21.536], [2.829, 8.248, 21.536], [6.06, 22.537, 21.536], [5.718, 8.248, 21.536]]}, "structure_relaxed_by_DFT": {"cell_angstrom": [[5.776, 0.0, 0.0], [-1.044, 16.671, 0.0], [0.0, 0.0, 27.036]], "elements": ["Ti", "Ti", "Ti", "Ti", "Ti", "Ti", "Ti", "Ti", "Ti", "N", "N", "N", "Ti", "Ti", "Ti", "N", "N", "N", "Ti", "Ti", "Ti", "N", "N", "N", "Ti", "Ti", "Ti", "Ti", "Ti", "Ti", "Ti", "Ti", "Ti", "N", "N", "N", "Ti", "Ti", "Ti", "Ti", "Ti", "Ti", "Ti", "Ti", "Ti", "N", "N", "N", "Ti", "Ti", "Ti", "N", "N", "N", "Ti", "Ti", "Ti", "Ti", "Ti", "Ti", "Ti", "Ti", "Ti", "N", "N", "N", "Ti", "Ti", "Ti", "N", "N", "N", "Pd", "Pd", "Pd", "Pd", "Pd", "Pd", "Pd", "Pd", "Pd", "Pd", "Pd", "Pd", "Pd", "Pd", "Pd", "Pd", "Pd", "Pd", "Pd", "Pd", "Pd", "Pd", "Pd", "Pd", "Pd", "Pd", "Pd", "Pd", "Pd", "Pd", "Pd", "Pd", "Pd", "Pd", "Pd", "Pd", "Pd", "Pd", "Pd", "Pd", "Pd", "Pd", "Pd", "Pd", "Pd", "Pd", "Pd", "Pd", "Pd", "Pd", "Pd", "Pd", "Pd", "Pd", "Pd", "Pd"], "positions_angstrom": [[2.951, 2.21, 5.558], [4.528, 7.767, 5.558], [0.329, 13.324, 5.558], [0.097, 2.614, 5.78], [1.674, 8.171, 5.78], [3.251, 13.728, 5.78], [4.093, 4.924, 5.756], [-0.106, 10.481, 5.756], [1.471, 16.038, 5.756], [1.325, 1.003, 5.5], [2.902, 6.56, 5.5], [4.48, 12.117, 5.5], [1.266, 5.348, 5.914], [2.843, 10.905, 5.914], [4.42, 16.462, 5.914], [4.2, 3.179, 6.795], [0.001, 8.736, 6.795], [1.578, 14.293, 6.795], [1.386, 1.049, 7.736], [2.963, 6.606, 7.736], [4.54, 12.163, 7.736], [1.295, 5.35, 7.95], [2.872, 10.907, 7.95], [4.45, 16.464, 7.95], [4.272, 1.461, 7.94], [0.072, 7.018, 7.94], [1.65, 12.575, 7.94], [2.548, 3.717, 7.915], [4.126, 9.274, 7.915], [-0.073, 14.831, 7.915], [5.421, 4.132, 8.15], [1.222, 9.689, 8.15], [2.799, 15.246, 8.15], [2.622, 1.981, 9.091], [4.199, 7.538, 9.091], [0.0, 13.095, 9.091], [1.435, 5.351, 10.026], [2.991, 10.916, 10.027], [4.592, 16.474, 10.034], [2.732, 0.307, 10.312], [4.303, 5.868, 10.31], [0.093, 11.424, 10.324], [0.936, 2.489, 10.175], [2.51, 8.05, 10.172], [4.068, 13.602, 10.17], [5.533, 4.18, 10.233], [1.317, 9.738, 10.25], [2.906, 15.295, 10.247], [3.821, 3.048, 10.34], [-0.375, 8.582, 10.348], [1.182, 14.164, 10.342], [0.939, 0.88, 11.408], [2.504, 6.432, 11.392], [4.034, 11.989, 11.405], [-0.121, 4.105, 12.336], [1.417, 9.642, 12.36], [2.993, 15.189, 12.364], [2.955, 4.795, 12.632], [4.485, 10.335, 12.612], [0.33, 15.941, 12.644], [4.988, 1.289, 12.543], [0.761, 6.828, 12.452], [2.268, 12.391, 12.456], [3.947, 3.031, 12.341], [-0.303, 8.58, 12.415], [1.231, 14.138, 12.343], [2.258, 1.958, 12.709], [3.79, 7.516, 12.67], [-0.472, 13.094, 12.718], [4.765, 5.81, 12.487], [0.502, 11.369, 12.456], [3.227, 0.286, 12.387], [1.588, 10.888, 14.727], [4.37, 10.876, 14.891], [3.099, 13.244, 14.667], [1.635, 15.521, 14.882], [5.945, 13.19, 15.006], [4.489, 15.516, 14.564], [3.073, 17.894, 14.915], [1.658, 20.22, 14.847], [5.906, 17.801, 14.789], [4.681, 20.191, 14.734], [3.239, 22.629, 14.76], [2.826, 8.495, 14.639], [6.198, 22.608, 14.665], [5.803, 8.43, 14.672], [1.413, 9.094, 16.986], [4.304, 9.086, 16.981], [2.912, 11.503, 17.045], [1.615, 13.882, 17.078], [5.845, 11.454, 17.066], [4.422, 13.888, 17.048], [3.085, 16.252, 17.056], [1.616, 18.614, 17.071], [5.909, 16.228, 17.035], [4.55, 18.648, 17.062], [3.172, 21.006, 17.015], [1.782, 23.408, 16.964], [6.033, 21.044, 17.027], [4.675, 23.41, 16.981], [1.36, 7.451, 19.23], [4.248, 7.451, 19.23], [2.861, 9.833, 19.23], [1.474, 12.214, 19.23], [5.749, 9.833, 19.23], [4.362, 12.214, 19.23], [2.976, 14.596, 19.23], [1.588, 16.977, 19.23], [5.864, 14.596, 19.23], [4.477, 16.977, 19.23], [3.09, 19.359, 19.23], [1.703, 21.74, 19.23], [5.978, 19.359, 19.23], [4.591, 21.74, 19.23], [1.436, 10.627, 21.477], [4.324, 10.627, 21.477], [2.937, 13.008, 21.477], [1.55, 15.39, 21.477], [5.826, 13.008, 21.477], [4.439, 15.39, 21.477], [3.052, 17.771, 21.477], [1.665, 20.153, 21.477], [5.94, 17.771, 21.477], [4.553, 20.153, 21.477], [3.166, 22.534, 21.477], [2.823, 8.245, 21.477], [6.054, 22.534, 21.477], [5.711, 8.245, 21.477]]}, "work_of_adhesion_is_capped": "The calculated work to part is larger than the metal's own work of cohesion, so the work of adhesion is the latter. The work to part is the interface's, and a margin of under about 0.1 J/m² doesn't settle which would break first.", "notes_on_the_results": {"warnings": ["By PET-MAD's energies of known phases, these two would react, by 0.35 eV an atom. This is their contact before any new phase has grown."]}, "run_times": ["search of a film's placings with PET-MAD (128 atoms): 58 s on 16 vCPUs (AMD EPYC).", "r²SCAN+rVV10 relaxation of a slab, 5 runs (56 to 128 atoms): 44 to 857 s each on 16 vCPUs (Intel Xeon)."]}